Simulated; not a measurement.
{"formula": "Ni2SnSe3", "space_group": "P-3m1", "property": "relaxed structure and formation energy", "method": {"name": "r²SCAN", "program": "dft", "known_error": "On magnetic metals in our tests, it missed measured formation enthalpies by 0.08 eV per atom and volumes by 2% on average. Its competing phases and elements may have used any of our builds. Put on one zero, their energies agreed within 0.13 meV per atom in nine of ten, but about one magnetic run in fifty ended in another state."}, "notes": ["A learned potential took the relaxation's first steps, and DFT finished it. No distortion of lower symmetry was looked for, except any that an order of spins or orbitals brings, so the crystal may be unstable against one.", "The values with spin–orbit coupling rest on a further run, with no atom moved and the spins started along c. All the others leave it out.", "The hull is built from a list of measured and predicted phases of these elements, in the same method. Most of those were relaxed by a learned potential and then loosely by DFT, which in a few left the potential's cell as it was.", "In our tests the cohesive energies of 22 transition metals missed by 0.4 eV per atom on average, and a compound carries its elements' errors in proportion.", "The states at the Fermi level are averaged over about 0.1 eV.", "A label such as Ni1 counts that element's sites, in the structure's order.", "The formation energy is relative to ferromagnetic fcc Ni, grey Sn and trigonal Se.", "Our list of phases has no other structure of this formula, so none was compared.", "Without a U, r²SCAN can turn an insulating sulfide or selenide with moments into a metal, as r²SCAN did GaV₄S₈ in our tests, though most such metals had no gap in HSE06 either.", "r²SCAN can give a metal moments that are too large, or that the real one lacks, and can choose the wrong order."], "structure": {"cell": {"a": 7.2, "c": 5.154}, "sites": [["Ni", "1a", 0, 0, 0], ["Ni", "3e", 0.5, 0, 0], ["Sn", "2d", "1/3", "2/3", 0.3456], ["Se", "6i", 0.1752, 0.8248, 0.7662]], "relaxed_in": "r²SCAN", "before_relaxation": {"source": "a calculated one from the Alexandria database", "space_group": "P-3m1", "cell": {"a": 7.205, "c": 5.195}, "sites": [["Ni", "1a", 0, 0, 0], ["Ni", "3e", 0.5, 0, 0], ["Sn", "2d", "1/3", "2/3", 0.3357], ["Se", "6i", 0.172, 0.828, 0.7686]]}}, "values": {"formation_energy_eV_per_atom": -0.347, "energy_above_hull_meV_per_atom": 37, "cohesive_energy_eV_per_atom": 3.71, "band_gap_eV": 0.0, "states_at_fermi_level_per_eV_per_atom": 0.35, "unenhanced_sommerfeld_coefficient_mJ_per_K2_per_mol_of_atoms": 0.82, "density_g_per_cm3": 6.79, "volume_Å3_per_atom": 19.28, "magnetic_order": "antiferromagnetic", "kind_of_order_is_decided_in_this_method": true, "net_moment_μB_per_formula_unit": 0.0, "formation_energy_with_spin_orbit_eV_per_atom": -0.344, "band_gap_with_spin_orbit_eV": 0.0, "states_at_fermi_level_with_spin_orbit_per_eV_per_atom": 0.35, "dimensions_of_bonding": 3, "is_polar": false, "nearest_neighbours_Å": {"Ni–Se": 2.36, "Ni–Sn": 2.74}, "neighbours": {"Ni1": "6 Se at 2.49 Å [NiSe₆ octahedron, angles 81 to 99°]", "Ni2": "4 Se at 2.36 Å and 2 Sn at 2.74 Å [NiSe₄ square]", "Sn": "3 Ni at 2.74 Å and 3 Se at 2.93 Å", "Se": "3 Ni (2 at 2.36 and 1 at 2.49 Å) and 1 Sn at 2.93 Å"}, "shortest_distances_of_other_pairs_Å": {"Ni–Ni": 3.6}, "lowest_mixture_of_other_formulas": [{"formula": "NiSe", "space_group": "P6_3/mmc", "share_of_atoms": 0.667, "formation_energy_eV_per_atom": -0.348, "structure_is_from": "the Materials Project"}, {"formula": "SnSe", "space_group": "Pnma", "share_of_atoms": 0.333, "formation_energy_eV_per_atom": -0.455, "structure_is_from": "the Materials Project"}], "energy_above_that_mixture_meV_per_atom": 37}, "notes_on_the_results": {"notes": ["Through its 6 Se, Ni1 shares edges with 6 Ni, and corners with 6 Sn. Through its 4 Se, Ni2 shares edges with 2 Ni and 2 Sn, and corners with 4 Ni (Ni–Se–Ni 99°). Through its 3 Se, Sn shares edges with 3 Ni, and corners with 3 Ni.", "The relaxed crystal is itself among the listed phases, one from Alexandria."]}, "run_times": {"relaxation_and_ground_state": ["The learned potential PET-OMat, first guess at the structure, which DFT may not use (12 atoms): 10 s on 4 vCPUs (AMD EPYC).", "r²SCAN single point, 11 runs (12 atoms): from 12 s (175 k-points, light settings) to 25 s (200 k-points, spin-polarised, light settings) on 4 vCPUs (AMD EPYC), summing to 3.4 min.", "r²SCAN single point, 13 runs (spin-polarised): from 12 s (12 atoms, 288 k-points, light settings) to 78 s (48 atoms, 96 k-points, light settings) on 16 vCPUs, summing to 5.9 min.", "r²SCAN relaxation, 2 runs (spin-polarised): 19 s (12 atoms, 243 k-points, 6 steps) and 1.7 min (24 atoms, 240 k-points, 5 steps) on 16 vCPUs (AMD EPYC).", "r²SCAN single point with band energies (24 atoms, 240 k-points, bands at 158 k-points, spin-polarised): 2.4 min on 16 vCPUs (AMD EPYC).", "r²SCAN single point with density of states (24 atoms, 40 k-points, 320-point k-mesh for the density of states, spin-polarised): 44 s on 16 vCPUs (AMD EPYC).", "r²SCAN+SOC single point with density of states (24 atoms, 40 k-points, 320-point k-mesh for the density of states): 4.1 min on 16 vCPUs (AMD EPYC).", "Together these used 4.3 vCPU-hours."]}}